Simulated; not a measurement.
{"formula": "LiAc2NpS6", "space_group": "P2_1/c", "property": "Mössbauer parameters", "of": {"nucleus": "237Np"}, "method": {"name": "r²SCAN", "program": "dft", "known_error": "In our tests its isomer shifts missed 6 measured ones by 6 mm/s on average, of a range of 92."}, "notes": ["The parameters are for atoms at rest. They are calculated with harder PAW data than usual. Velocities are for the γ ray of 59.54 keV. The coupling is eQVzz, for the ground level's tabulated quadrupole moment Q of +3886 mb (Stone, IAEA, INDC(NDS)-0833, 2021).", "The isomer shift is against NpAl₂, from the density at the nucleus by a straight line that is fitted to the measured shifts of 6 sites. So few sites, of which only one is in a metal, make the known error itself unsure. The one of Np(VI) was missed by 16 mm/s when it was left out of the fit. We haven't compared this nucleus's calculated couplings with measured ones.", "Spin–orbit coupling is left out, which can move the gradients at and beside Np. In our tests it moved some heavy elements' by next to nothing, and Bi's in Bi₂Se₃ by over half.", "The gradients are those of the magnetic state, whose order, uneven filling of the orbitals or slight distortion can give a site a gradient or an asymmetry that the structure's symmetry forbids.", "The remaining notes are on the crystal's structure and ground state.", "A partly filled 5f shell has several states in r²SCAN, and a calculation can end in one that is up to 0.1 eV per atom above the lowest, with another gap and another ranking of the magnetic orders.", "The ground state's moments on neptunium are the spins alone, without the orbital moments that spin–orbit coupling brings. The real moments on neptunium, and their order, may be quite different, or they may vanish.", "r²SCAN puts the filled 5f levels of neptunium too high and the empty ones too low, so the real gap may be much wider than r²SCAN's.", "With spin–orbit coupling a gap in r²SCAN is usually too narrow, so it needn't be nearer the real one than the gap without.", "r²SCAN can choose the wrong magnetic order, or give one to a crystal that really has none."], "structure": {"cell": {"a": 6.775, "b": 7.518, "c": 11.72, "beta": 124}, "sites": [["Li", "2a", 0, 0, 0], ["Ac", "4e", 0.2191, 0.0912, 0.7497], ["Np", "2d", 0.5, 0, 0.5], ["S", "4e", 0.1347, 0.1837, 0.4493], ["S", "4e", 0.2681, 0.6962, 0.4457], ["S", "4e", 0.3528, 0.0266, 0.2459]], "relaxed_in": "r²SCAN", "starting_structure": "a calculated one from the Alexandria database"}, "values": {"sites": {"Np": {"isomer_shift_mm_per_s": -22, "quadrupole_coupling_mm_per_s": null}}}, "ground_state": {"method": "r²SCAN", "program": "dft", "energy_above_hull_meV_per_atom": 66, "magnetic_order": "antiferromagnetic"}, "notes_on_the_results": {"notes": ["At Np the calculation gives a quadrupole coupling eQVzz of −12.87 mm/s, from Vzz = −6.58 at 43° to its shortest bond (to S) and η = 0.37, with Vzz in 10²¹ V/m².", "No quadrupole coupling is given as a value, since the f shell may be partly filled, and this calculation can't be relied on for which of its orbitals are filled.", "No hyperfine field is given, since at Np it usually comes mostly from the 5f electrons' orbital moment, which needs spin–orbit coupling."]}, "run_times": {"this_property": ["r²SCAN single point with electric field gradients (20 atoms, 90 k-points, spin-polarised, 800 eV cutoff): 9.6 min on 16 vCPUs (Intel Xeon)."]}}